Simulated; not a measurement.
{"formula": "Sr3Ni2PuO9", "space_group": "P-3m1", "property": "magnetic ordering temperature, exchange couplings and magnons", "method": {"name": "r²SCAN linear response, with a classical Monte Carlo", "program": "The DFT code and UppASD 6.0.2", "known_error": "For each of ten metals of 3d elements in our tests, it gave too high an ordering temperature, by a factor of up to two, and for SrFeO₃ by four."}, "notes": ["The spins are turned slightly, with all the electrons free to relax, and the energy is mapped on E = −Σ J e·e over pairs of unit vectors, so a positive J favours parallel spins.", "The response is on a k-mesh of 525 points, with 162 empty bands and a smearing of 0.1 eV.", "The response leaves out the U with which the crystal was relaxed.", "The Curie–Weiss temperature is much rougher than an ordering temperature, and can have the wrong sign where couplings compete.", "The remaining notes are on the crystal's structure and ground state.", "r²SCAN+U can choose the wrong magnetic order, or give one to a crystal that really has none."], "caution": "Some of these results are doubtful; see the notes after them.", "values": {"curie_temperature_K": null}, "structure": {"cell": {"a": 5.584, "c": 7.046}, "sites": [["Sr", "1a", 0, 0, 0], ["Sr", "2d", "1/3", "2/3", 0.2823], ["Ni", "2d", "1/3", "2/3", 0.8409], ["Pu", "1b", 0, 0, 0.5], ["O", "3e", 0.5, 0, 0], ["O", "6i", 0.1667, 0.8333, 0.6689]], "relaxed_in": "r²SCAN+U (U = 2.4 eV on Ni and 1 eV on Pu)", "starting_structure": "a calculated one from the Alexandria database"}, "ground_state": {"method": "r²SCAN+U", "program": "dft", "energy_above_hull_meV_per_atom": 43, "magnetic_order": "ferromagnetic"}, "notes_on_the_results": {"notes": ["Because of the f moments of Pu, none of the figures below is given as a value.", "An oxide or a halide without a gap is often a false metal, whose couplings can be far from the real crystal's.", "In this calculation it is a metal. Its spins are Ni 1.29 and Pu 1.41 μB, with what they induce around them. Spin–orbit coupling is left out, and the functional describes the f moments of Pu badly, so what follows may be far from the truth.", "The chief couplings in meV, each with the first atom's number of such neighbours: Ni–Ni +33.1 (3 at 3.93 Å), −3.8 (6 at 5.58 Å), −3.1 (3 at 5.79 Å); Ni–Pu +35.4 (3 at 4.02 Å), −2.3 (3 at 5.65 Å).", "All of one atom's couplings add up to: Ni +181, Pu +203 meV. The model fades them out between 7 and 14 Å, and each sum is of the faded ones, though the chief couplings are given whole.", "In the model this order is stable against every small turn, so no spiral, canting or other order lies lower.", "In a classical Monte Carlo (UppASD) it orders at 521 K, against 730 K in mean field. The Curie–Weiss temperature is +730 K.", "Magnons, by UppASD's linear spin-wave theory without anisotropy: their band is 638 meV wide, and the stiffness D of ħω = Dq² is 761 meV Å². That is an exchange stiffness A of 6.4 pJ/m. The higher magnons would be broadened by the electrons' spin flips.", "The remaining notes are on the crystal's structure and ground state.", "The ground state's moments on plutonium are the spins alone, without the orbital moments that spin–orbit coupling brings. The real moments on plutonium, and their order, may be quite different, or they may vanish.", "The Ni ions lie on a symmetry axis and, by a rough count from the net moment, may have their d level partly filled, and no run started from a Jahn–Teller distortion that alternates from ion to ion. So r²SCAN+U could have missed a gap that needs such a distortion, or an order of the orbitals or charges.", "The crystal comes out as a metal with its U, which suits insulators: a U favours moments, and an order of charges or orbitals that would open a gap can be missed."]}, "run_times": {"this_property": ["r²SCAN single point (15 atoms, 100 k-points, spin-polarised, light settings): 32 s on 4 vCPUs (Intel Xeon).", "r²SCAN single point with exchange couplings (15 atoms, 525 k-points, spin-polarised): 34 min on 16 vCPUs (Intel Xeon).", "UppASD, classical Heisenberg Monte Carlo temperature scan with the model's ground state and spin waves (3 spins and 264 couplings per cell, supercells of some thousands of spins): 19 s on 16 vCPUs (Intel Xeon).", "Together these used 9.2 vCPU-hours."]}}